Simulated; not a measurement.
{"film": "amorphous In–Zn oxide (In:Zn = 1:2)", "defect": "one added H", "method": "Plane-wave PAW DFT in VASP 6.6.1, with the potentials In_d, Ga_d_GW, Zn, O and H, at 450 eV, in a periodic amorphous cell of about 72 metal atoms, made self-consistent at the one k-point (¼, ¼, ¼). Each run begins with a rough one in PBEsol, which in a charged cell gives a BRMIX warning, as it starts from neutral atoms. Every run is a single point at a structure that r²SCAN relaxed in our DFT code, in a cell that a learned potential had quenched. A defect's structure is a minimum from a search about one site. It needn't be the lowest there, nor its charge the stable one. The cell has one defect for about 100 O, and a uniform background cancels any charge. Its O are matched to the perfect film's by the least movement, which also names any vacant site, and a distance from the defect is from the nearest of that site and its H. r²SCAN and LAK are meta-GGAs, and HSE06 is a screened hybrid. A quadrupole coupling, as NMR sees it, is C_Q = eQV_zz/h, where V_zz is the largest principal value in size of the electric field gradient at the nucleus, with the atoms at rest and no spin. η is that tensor's asymmetry, from 0 to 1, and near 1 the sign of C_Q means little. Q is 2.85783 for ²H, −25.58 for ¹⁷O, 772 for ¹¹⁵In, 107 for ⁷¹Ga and 122 for ⁶⁷Zn, in mb (Pyykkö, Mol. Phys. 116, 1328, 2018), the last good to 8%. The cores are frozen, so their polarisation is left out. The atoms described are any H, any hydroxyl's O, the nearest metal to any H on metal and, where electrons are trapped, the nearby metal or pair of metals whose spheres gain most s electrons in r²SCAN. Beside an H, those must also match the metals that hold the electrons in our DFT code. If that leaves no O or no metal, the most changed one is added, which is that within 4 Å whose 1s level the defect moves most, up or down. In, Ga and Zn count as bonded to O within 2.65, 2.35 and 2.5 Å, and to H within 2.45, 2.2 and 2.25, and H to O within 1.3.", "film's_making": "The film is modelled by 7 cubic, periodic and stoichiometric cells of 156 atoms, with no surface and no hydrogen of their own. A learned potential cooled each from a melt, at 10 K/ps from 1,900 to 700 K, at no pressure. 1 more of this film's cells was dropped for beginning to crystallise. r²SCAN relaxed the cells to zero pressure, though a cube keeps a shear stress of about 1 GPa, and aged them: it put a vacancy (neutral, and +2) or a proton at each O, or a hydride beside each metal atom, relaxed, undid that and relaxed again, and kept any form that was over 0.04 eV lower with no O–O or metal–metal bond. A wider search can still find lower ones. A sputtered or ALD film isn't made so, and its structure may differ.", "known_errors": "Against PySCF's r²SCAN with all electrons in 11 small molecules, the gradients at In, Ga and Zn were on average 10 to 12% too small with the usual potentials, and 2 to 4% with semicore ones, which free the next s and p shells. With either they were about 4% too small at O, and 3% too large at H. In four cells of amorphous InGaZnO₄, semicore potentials raised In's by 10%, Ga's by 9% and Zn's by 4%. No value here is corrected for that. In five defects' cells with the usual potentials, a cutoff of 600 eV or four k-points moved an element's in r²SCAN by under 1% on average. No larger cell was tried, and no second code has repeated a film.", "lab_check": "Against seven measured couplings of Zn, Ga and O in crystalline oxides and hydroxides, r²SCAN's median miss was 20%, which misses our bar of 15%, LAK's 20% and HSE06's 18%. r²SCAN's were 20 to 26% too small at three Ga, 43% at the one Zn, and up to 17% too large at three O. With semicore potentials, which we tried afterwards, its median miss was 18%. We found none at In or H, or in a film.", "series": "Quadrupole couplings: added H atoms in amorphous In–Zn oxide (In:Zn = 1:2)", "cell": {"name": "cell 2, site 96", "atoms_with_no_defect": "In24 Zn48 O84", "side_Å": 12.53, "film's_density_g/cm³": 6.17}, "charge": "+1", "hydrogen_is": "a hydroxyl", "atoms_within_4_Å_of_the_defect_or_described_below,_by_their_numbers_in_this_cell,_xyz_in_Å": "H 156: 0.00 0.00 0.00; O 105: -0.83 -0.50 -0.28; O 98: 1.27 0.82 0.46; Zn 49: -0.05 -2.12 -1.20; Zn 53: 0.80 2.31 -0.73; Zn 42: 0.54 1.24 2.20; In 18: -2.53 0.37 0.72; O 132: 0.13 1.55 -2.34; In 6: -1.68 0.54 -2.19; O 96: -1.47 1.42 2.16; O 141: -2.30 2.07 -0.61; O 118: -0.41 -1.19 -2.93; In 14: 3.18 0.46 -0.25; Zn 56: 0.15 -2.65 2.04; O 150: -0.44 -3.36 0.35; Zn 60: 1.18 -0.03 -3.24; O 142: 1.77 -2.88 -1.12; O 117: 2.92 -0.18 -2.28; O 119: -3.17 -1.56 1.40; O 123: -0.05 3.80 0.23; O 134: 2.04 -2.44 2.21; Zn 50: -2.40 -3.08 0.45", "about_this_form": ["A wider search in r²SCAN has since found a lower form at this site and charge."], "nuclei": [{"nucleus": "²H of atom 156", "is": "a hydroxyl's H", "neighbours_(and_how_many_O_each_metal_has)": "nearest O at 1.010 and 1.58 Å; its O has Zn at 2.02 Å (4 O), In at 2.16 Å (5 O), In at 2.34 Å (6 O)", "C_Q_MHz": {"r²SCAN": 0.171, "LAK": 0.167, "HSE06": 0.17}, "η": {"r²SCAN": 0.07, "LAK": 0.08, "HSE06": 0.07}}, {"nucleus": "¹⁷O of atom 105", "is": "a hydroxyl's O", "neighbours_(and_how_many_O_each_metal_has)": "Zn at 2.02 Å (4 O), In at 2.16 Å (5 O), In at 2.34 Å (6 O); H at 1.010 Å", "from_the_defect_Å": 1.01, "in_the_perfect_film": "Zn at 1.92 Å (4 O), In at 2.08 Å (5 O), Zn at 2.14 Å (4 O), In at 2.20 Å (6 O)", "moved_from_there_Å": 0.51, "in_the_perfect_film_in_r²SCAN": {"C_Q_MHz": -3.9, "η": 0.87}, "C_Q_MHz": {"r²SCAN": 4.19, "LAK": -4.38, "HSE06": 4.27}, "η": {"r²SCAN": 0.96, "LAK": 0.91, "HSE06": 0.94}}, {"nucleus": "¹¹⁵In of atom 18", "is": "the most changed metal within 4 Å", "neighbours": "O at 2.07, 2.14, 2.16, 2.17 and 2.22 Å; nearest metal Zn at 2.86 Å", "from_the_defect_Å": 2.66, "in_the_perfect_film": "O at 2.06, 2.08, 2.17, 2.20 and 2.23 Å; nearest metal Zn at 2.90 Å", "moved_from_there_Å": 0.05, "in_the_perfect_film_in_r²SCAN": {"C_Q_MHz": -113, "η": 0.56}, "C_Q_MHz": {"r²SCAN": 159, "LAK": 158, "HSE06": 169}, "η": {"r²SCAN": 0.73, "LAK": 0.72, "HSE06": 0.73}}], "other_atoms_within_4_Å": {"columns": "the atom (and its neighbours), its distance from the defect in Å, C_Q in MHz in the perfect film in r²SCAN, the same here in r²SCAN, LAK and HSE06, and η here in r²SCAN", "rows": ["O 98 (InZn2) 1.58 4.78 -4.06 -3.79 -4.27 0.74", "Zn 49 (4 O) 2.44 40.6 34.3 35.0 34.6 0.33", "Zn 53 (4 O) 2.55 17.9 15.0 15.2 15.3 0.55", "Zn 42 (4 O) 2.58 -20.8 18.8 19.2 19.1 0.83", "O 132 (In2Zn2) 2.81 2.27 2.26 2.14 2.35 0.11", "In 6 (6 O) 2.81 255 -260 -259 -273 0.63", "O 96 (In2Zn2) 2.98 3.44 3.48 3.25 3.63 0.71", "O 141 (In4) 3.15 4.49 4.73 4.46 5.03 0.41", "O 118 (InZn3) 3.19 -2.37 2.16 2.12 2.06 0.76", "In 14 (4 O) 3.23 216 187 185 199 0.64", "Zn 56 (3 O) 3.35 53.0 52.9 54.1 53.5 0.08", "O 150 (Zn4) 3.41 3.24 2.96 2.95 3.00 0.79", "Zn 60 (4 O) 3.45 23.5 22.0 22.5 22.6 0.62", "O 142 (InZn3) 3.56 2.14 2.07 2.04 2.14 0.56", "O 117 (InZn3) 3.70 3.10 3.23 3.04 3.33 0.41", "O 119 (In2Zn2) 3.80 -3.08 -3.73 -3.53 -3.97 0.69", "O 123 (In2Zn2) 3.81 1.96 2.24 2.04 2.42 0.04", "O 134 (InZn2, was In2Zn2) 3.87 2.02 2.21 2.03 2.34 0.20", "Zn 50 (4 O) 3.93 26.5 25.2 25.6 25.5 0.31"]}, "run_times": ["r²SCAN ground state, with core levels and field gradients, in VASP, 2 runs (156 to 157 atoms): 508 to 564 s each on 16 vCPUs (AMD EPYC).", "LAK ground state, with core levels and field gradients, in VASP (157 atoms): 682 s on 16 vCPUs (AMD EPYC).", "HSE06 ground state, with core levels and field gradients, in VASP (157 atoms): 2,436 s on 16 vCPUs (Intel Xeon)."]}